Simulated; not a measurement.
{"reaction": "GaEt3(thf) → GaEt3 + THF", "what": "Loss of thf from triethyl(tetrahydrofuran)gallium as a neutral molecule, in the gas", "ligands": {"Et": "ethyl", "thf": "tetrahydrofuran"}, "about": "Each species is calculated as one uncharged molecule in vacuum, in its lowest form found, whatever its form in a real solid, liquid or vapour. Molecules are chosen to fill series, and some have never been made.", "series": ["Loss of L from GaEt3L as a neutral molecule, in the gas", "Loss of thf from Ga(thf)Z3 as a neutral molecule, in the gas"], "method": {"program": "The DFT code, in Gaussian basis sets, with all electrons and scalar relativity (X2C).", "structures": "Shapes, conformers and spins were searched with the learned potential OrbMol-v2. The lowest few of each spin were then relaxed in PBE0-D3(BJ), which also gave the harmonic vibrations. That used x2c-TZVPPall on C and H, and the energies' basis on other atoms.", "energies": "Single points on those structures, each with a search for lower electronic states, in x2c-TZVPPall (quadruple zeta from K on) with added diffuse functions, and with no counterpoise correction. Open shells are unrestricted, and so is a singlet where that lowers it. Each species has the spin that is lowest in ωB97M-V, which is the main method. ωB97M(2) is a double hybrid.", "CCSD(T)": "On restricted Hartree–Fock orbitals, in x2c-TZVPPall, plus MP2's change on going to x2c-QZVPPall with added diffuse functions. Hf to Hg instead have cc-pwCVTZ-PP and cc-pwCVQZ-PP, with core potentials. The valence is correlated, with any shells just under it, and the rest is frozen. It isn't extrapolated to a complete basis.", "thermal_terms": "An ideal gas at 1 bar, of rigid rotors with PBE0-D3(BJ)'s unscaled harmonic vibrations. The entropy of modes under about 100 cm⁻¹ is damped by Grimme's formula. Only one conformer counts, so entropies and free energies of floppy molecules are rough. All the methods share these terms, and the spin–orbit shift.", "charges_and_bond_orders": "Intrinsic charges and spin populations come from the DFT code's own form of intrinsic atomic orbitals, and bond orders are Wiberg–Mayer indices in similar orbitals.", "spin_orbit_coupling": "Only degenerate radicals' first-order lowering is counted, from their PBE0 orbitals, or for a free atom from the DFT code's built-in PBE atom."}, "check_against_measurements": "On 25 measured binding enthalpies of neutral ligands (mostly CO on transition metals, and amines and ethers on group 13), ωB97M-V is off by a mean of 13 kJ/mol (12%), and misses the marks that were set beforehand. Its changes between like molecules are 52% off, and 23 of the 27 clear ones have the right sign. The other methods' mean errors are PBE0-D3(BJ) 14% (a miss), r²SCAN-D4 17% (a miss), ωB97M(2) 27% (a miss), CCSD(T) 9.9% on 18. CCSD(T)'s leaves out 2 cases with a free Cu atom or opposed spins, withheld by a rule made after this check showed that such values can be far off.", "check_of_the_search": "Of 139 random reactions that were searched again, with 2.5 times the effort and other random starts, 0 of 263 species and 2 of 32 saddles came out over 4 kJ/mol lower. The largest fall in a barrier was 41 kJ/mol (13%). The reaction enthalpies moved by a mean of 0.1 kJ/mol (0.04%). That leaves out 1 whose repeat hadn't ended.", "products_less_reactants": {"enthalpy_at_298_K_kJ_per_mol": {"ωB97M-V": 62.4, "PBE0-D3(BJ)": 55.1, "r²SCAN-D4": 59.9, "ωB97M(2)": 62.9, "CCSD(T)": 64.7}, "agreement": "The 5 values agree on its sign. They span 10 kJ/mol, or 15% of ωB97M-V's.", "its_parts_kJ_per_mol": {"ωB97M-V electronic energy": 69.4, "spin–orbit shift": 0.0, "PBE0-D3(BJ) zero-point energy": -6.5, "heating to 298 K": -0.5}, "PBE0-D3(BJ)_entropy_at_298_K_J_per_mol_K": 168, "ωB97M-V_Gibbs_energy_at_1_bar_kJ_per_mol": {"298 K": 12, "500 K": -23, "700 K": -57}, "D3(BJ)_dispersion's_part_of_PBE0's_value_kJ_per_mol": 23.0}, "the_broken_bond_in_PBE0-D3(BJ)": {"ligand": "thf", "distances_Å": {"Ga–O": 2.177}, "bond_order": 0.3, "relaxed_force_constant_N_per_m": 50, "ligand's_intrinsic_charge_e": 0.19, "ligand's_Bader_charge_e": 0.05, "electronic_energy_to_part_the_unrelaxed_fragments_kJ_per_mol": 78, "their_relaxation_afterwards_kJ_per_mol": {"the rest": -14, "the ligand": -2}}, "ceilings_on_the_rate": {"method": "A rough ceiling, as no path was searched: the equilibrium constant, times the rate at which the two products would rejoin if every collision of hard spheres 5 Å across did so, and at most kT/h. A barrier to rejoining, a change of spin or the need to line up makes the real rate lower, perhaps by powers of ten. It's the forward rate alone, in the high-pressure limit, so a small molecule at a reactor's pressure can be far slower, and a surface far faster. The rates aren't checked against measurements, and an error of 10 kJ/mol changes one 8-fold at 300 °C. The methods share their entropies, whose error can be tenfold too, and isn't in the spread.", "200 °C": {"log10_of_the_rate_per_s": {"ωB97M-V": 11.8, "PBE0-D3(BJ)": 12.6, "r²SCAN-D4": 12.0, "ωB97M(2)": 11.7, "CCSD(T)": 11.5}, "spread_across_methods_in_powers_of_ten": 1.1, "in_ωB97M-V": {"set_by": "the products' parting", "ΔH_kJ_per_mol": 60, "log10_of_the_prefactor_of_exp(−ΔH/RT)_per_s": 18.4}}, "300 °C": {"log10_of_the_rate_per_s": {"ωB97M-V": 12.9, "PBE0-D3(BJ)": 13.1, "r²SCAN-D4": 13.1, "ωB97M(2)": 12.9, "CCSD(T)": 12.7}, "spread_across_methods_in_powers_of_ten": 0.4, "at the cap that kT/h sets": ["PBE0-D3(BJ)", "r²SCAN-D4"], "in_ωB97M-V": {"set_by": "the products' parting", "ΔH_kJ_per_mol": 58, "log10_of_the_prefactor_of_exp(−ΔH/RT)_per_s": 18.3}}, "400 °C": "In every method it's at the cap that kT/h sets, 10^13.1 per s, so the energies don't limit it."}, "species": [{"species": "GaEt3(thf)", "name": "triethyl(tetrahydrofuran)gallium", "formula": "C10H23GaO", "spin": "singlet", "starts_relaxed": {"by the learned potential": 48, "by DFT, until clearly higher": 2}, "in_PBE0-D3(BJ)": {"bonds_to_the_centre": [{"ligand": "Et", "count": 3, "distances_Å": {"Ga–C": 1.988}, "bond_order": 0.83, "relaxed_force_constant_N_per_m": 208, "ligand's_intrinsic_charge_e": -0.33}, {"ligand": "thf", "count": 1, "distances_Å": {"Ga–O": 2.177}, "bond_order": 0.3, "relaxed_force_constant_N_per_m": 50, "ligand's_intrinsic_charge_e": 0.19}], "angles_degrees": {"C–Ga–C": [117, 118, 119], "C–Ga–O": [96, 97, 99]}, "centre's_charge_e": {"intrinsic": 0.81, "Bader": 1.37}, "dipole_moment_D": 4.46, "highest_filled_level_eV": -6.19, "orbital_gap_eV": 5.79, "zero_point_energy_kJ_per_mol": 821.5, "entropy_at_298_K_J_per_mol_K": 571, "strongest_harmonic_infrared_bands_[cm⁻¹,km/mol]": [[919, 94], [1104, 79], [3019, 212], [3077, 174], [3095, 156]], "atoms_Å": "Ga 0.000 0.000 0.000; C -0.380 -2.767 0.834; C 0.517 -1.562 1.116; H -1.432 -2.537 1.027; H -0.125 -3.636 1.449; H -0.311 -3.085 -0.210; H 1.564 -1.832 0.941; H 0.443 -1.290 2.174; C 2.234 -0.015 -1.962; C 0.718 0.105 -1.853; H 2.740 0.826 -1.478; H 2.601 -0.924 -1.479; H 2.585 -0.037 -2.999; H 0.246 -0.711 -2.414; H 0.373 1.023 -2.341; C -1.984 1.013 1.931; C -1.708 0.911 0.436; H -2.033 0.025 2.395; H -2.927 1.522 2.157; H -1.190 1.561 2.447; H -1.709 1.907 -0.022; H -2.521 0.368 -0.059; C 3.188 2.440 1.921; C 2.827 3.239 0.674; C 1.402 2.792 0.403; O 1.307 1.464 0.943; C 2.506 1.117 1.649; H 4.261 2.331 2.068; H 2.765 2.909 2.813; H 2.901 4.317 0.813; H 3.479 2.958 -0.157; H 0.668 3.417 0.918; H 1.151 2.751 -0.657; H 3.118 0.468 1.015; H 2.218 0.566 2.543"}}, {"species": "GaEt3", "name": "triethylgallium (TEGa)", "formula": "C6H15Ga", "spin": "singlet", "starts_relaxed": {"by the learned potential": 32, "by DFT, until clearly higher": 3}, "in_PBE0-D3(BJ)": {"bonds_to_the_centre": [{"ligand": "Et", "count": 3, "distances_Å": {"Ga–C": 1.974}, "bond_order": 0.86, "relaxed_force_constant_N_per_m": 217, "ligand's_intrinsic_charge_e": -0.29}], "angles_degrees": {"C–Ga–C": [120]}, "centre's_charge_e": {"intrinsic": 0.88, "Bader": 1.28}, "dipole_moment_D": 0.02, "highest_filled_level_eV": -6.82, "orbital_gap_eV": 6.27, "zero_point_energy_kJ_per_mol": 507.6, "entropy_at_298_K_J_per_mol_K": 442, "strongest_harmonic_infrared_bands_[cm⁻¹,km/mol]": [[552, 59], [561, 51], [3028, 222], [3091, 105], [3107, 108]], "atoms_Å": "Ga 0.000 0.000 0.000; C 2.707 -1.187 0.289; C 1.537 -1.037 -0.676; H 3.120 -0.216 0.574; H 2.404 -1.682 1.215; H 3.526 -1.773 -0.138; H 1.160 -2.021 -0.981; H 1.864 -0.566 -1.610; C -1.190 1.542 2.240; C 0.019 0.703 1.844; H -1.132 1.892 3.275; H -2.121 0.979 2.142; H -1.291 2.427 1.607; H 0.126 -0.157 2.516; H 0.945 1.273 1.975; C -1.428 -0.180 -2.598; C -1.562 0.319 -1.164; H -1.241 -1.256 -2.635; H -2.328 0.012 -3.190; H -0.595 0.302 -3.115; H -2.427 -0.145 -0.675; H -1.778 1.393 -1.146"}}, {"species": "THF", "name": "tetrahydrofuran", "formula": "C4H8O", "smiles": "C1CCOC1", "spin": "singlet"}], "run_times": ["search over shapes, conformers and spins, with the learned potential OrbMol-v2, 3 runs (13 to 35 atoms): 16 to 512 s each on 4 vCPUs (AMD EPYC).", "PBE0-D3(BJ) relaxations and vibrations, in the DFT code (35 atoms): 330 s on 16 vCPUs (AMD EPYC).", "single points in four functionals, with PBE0's charges and bond orders, in the DFT code (35 atoms): 167 s on 16 vCPUs (AMD EPYC).", "PBE0-D3(BJ) relaxations and vibrations, in the DFT code (22 atoms): 119 s on 8 vCPUs (AMD EPYC).", "single points in four functionals, with PBE0's charges and bond orders, in the DFT code (22 atoms): 74 s on 8 vCPUs (AMD EPYC).", "PBE0-D3(BJ) relaxations and vibrations, in the DFT code (13 atoms): 22 s on 4 vCPUs (AMD EPYC).", "single points in four functionals, with PBE0's charges and bond orders, in the DFT code (13 atoms): 46 s on 4 vCPUs (AMD EPYC).", "CCSD(T) in a triple-zeta basis, and MP2 in a quadruple-zeta one, in the DFT code (35 atoms): 50 s on one H200.", "CCSD(T) in a triple-zeta basis, and MP2 in a quadruple-zeta one, in the DFT code (22 atoms): 157 s on 32 vCPUs (AMD EPYC).", "CCSD(T) in a triple-zeta basis, and MP2 in a quadruple-zeta one, in the DFT code (13 atoms): 18 s on 16 vCPUs (AMD EPYC).", "PBE0-D3(BJ) single points of the two unrelaxed fragments, in the DFT code (22 atoms): 12 s on 8 vCPUs (AMD EPYC)."]}